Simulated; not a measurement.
{"formula": "C7H8MnN4O3", "space_group": "P-1", "property": "refractive index and optical absorption", "method": {"name": "r²SCAN+rVV10 by independent particles, moved to HSE06's gap, without excitons, local fields, phonons or spin–orbit coupling", "program": "dft", "known_error": "We have no test on magnets, and in our tests on 54 other crystals with direct gaps over 1.2 eV, it missed the refractive index measured below the gap by 3% on average."}, "notes": ["In a magnet one shift for all transitions is crude, and those within an ion's own shell, which colour many such crystals, are missing. Local fields would lower the index and the absorption most for light polarised perpendicular to its layers. In our tests on four layered semiconductors, that index less the one within the layers was 0.2 to 0.6 too high, so a large birefringence may be half the real one, and a small one many times too small or of the wrong sign.", "The onsets share the error of HSE06's gap. In our tests on eight chalcogenides of divalent manganese, HSE06 missed the measured gap by 0.3 eV on average, and was about 1 eV too narrow in the one oxide.", "Coordinates of k are in the reciprocal axes of the conventional cell.", "The remaining notes are on the crystal's structure and ground state.", "r²SCAN makes azides too stable beside N₂. So an azide can seem stable though the real one would release energy by giving off N₂.", "Without a U, the gap in r²SCAN+rVV10 of a compound with moments on an open d shell can be several times too narrow.", "r²SCAN+rVV10 can choose the wrong magnetic order, or give one to a crystal that really has none."], "values": {"refractive_index_at_long_wavelengths": 1.86, "electronic_permittivity": 3.48, "refractive_index_at_589_nm": 1.93, "refractive_index_at_589_nm_by_polarisation": {"at 35° from a": 1.64, "at 48° from b": 1.86, "at 28° from c": 2.25}, "birefringence_at_long_wavelengths": 0.523, "birefringence_at_589_nm": 0.607, "abbe_number": 15, "onset_of_direct_absorption_at_1_per_μm_eV": 3.33, "onset_above_band_gap_eV": 0.09, "onset_of_direct_absorption_at_10_per_μm_eV": 3.67, "direct_absorption_at_589_nm_per_μm": 0, "efficiency_of_an_ideal_solar_cell_0.5_μm_thick_by_direct_absorption_percent": 2.1}, "structure": {"cell": {"a": 7.264, "b": 7.43, "c": 9.395, "alpha": 82.42, "beta": 72.81, "gamma": 62.15}, "sites": [["Mn", "1a", 0, 0, 0], ["Mn", "1e", 0.5, 0.5, 0], ["C", "2i", 0.0982, 0.7349, 0.5462], ["C", "2i", 0.1114, 0.688, 0.4051], ["C", "2i", 0.2094, 0.647, 0.7817], ["C", "2i", 0.216, 0.5863, 0.6357], ["C", "2i", 0.2451, 0.4895, 0.3496], ["C", "2i", 0.3472, 0.3879, 0.5802], ["C", "2i", 0.3625, 0.3396, 0.4384], ["O", "2i", 0.1336, 0.8353, 0.8052], ["O", "2i", 0.1508, 0.2067, 0.8848], ["O", "2i", 0.2809, 0.5105, 0.8771], ["N", "2i", 0.2636, 0.4433, 0.2033], ["N", "2i", 0.3039, 0.818, 0.0636], ["N", "2i", 0.3497, 0.9087, 0.1312], ["N", "2i", 0.3909, 0.9998, 0.1972], ["H", "2i", -0.0062, 0.8878, 0.5902], ["H", "2i", 0.0164, 0.8034, 0.3376], ["H", "2i", 0.1256, 0.5394, 0.1737], ["H", "2i", 0.1736, 0.3203, 0.9044], ["H", "2i", 0.2966, 0.1122, 0.8312], ["H", "2i", 0.2943, 0.2956, 0.1947], ["H", "2i", 0.4453, 0.2725, 0.6456], ["H", "2i", 0.4675, 0.186, 0.3951]], "relaxed_in": "r²SCAN+rVV10", "starting_structure": "a measured one from the Crystallography Open Database"}, "ground_state": {"method": "r²SCAN+rVV10", "program": "dft", "energy_above_hull_meV_per_atom": 212, "magnetic_order": "ferrimagnetic"}, "notes_on_the_results": {"notes": ["Every transition is moved up by 1.19 eV, which makes the least direct gap 3.30 eV, as in HSE06. The band gap in HSE06 is 3.25 eV, and without phonons nothing is absorbed between the two.", "The transition across r²SCAN+rVV10's least direct gap, at the zone-boundary point k = (0, 0.5, −0.5), is weak: its Kane energy 2|p|²/m is 0.15 eV, as a mean over polarisations. The first transition at that point whose mean Kane energy is 1 eV or more lies 1.46 eV higher.", "Some polarisation reaches 1 per μm at 3.31 eV, and at 3.49 eV all of them do, a spread of 0.18 eV. The first polarisation lies at 46° from b and the last at 36° from b, 82° apart.", "Up to 10 eV, the mean ε₂, smoothed, has peaks of 1.6 at 3.8 eV, 3.8 at 5.1 eV and 4.1 at 6.5 eV.", "The remaining notes are on the crystal's structure and ground state.", "Its volume ends 6% smaller than in the measured structure from which it began. The calculation leaves out thermal and zero-point expansion."]}, "run_times": {"this_property": ["HSE06 single point with band energies (46 atoms, 18 k-points, bands at 10 k-points, spin-polarised): 1.8 min on 16 vCPUs (AMD EPYC).", "r²SCAN+rVV10 single point with independent-particle optics, 2 runs (46 atoms, 120 k-points, spin-polarised): 2.4 min (1 k-point for the optics, 69 empty bands) and 35 min (117 empty bands) on 16 vCPUs (AMD EPYC).", "Together these used 10 vCPU-hours."]}}